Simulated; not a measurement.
{"formula": "AlGeO3", "space_group": "P-31m", "property": "lattice thermal conductivity", "of": {"temperature_K": 300}, "method": {"name": "the phonons' Boltzmann equation with three-phonon, four-phonon and isotope scattering, and wave-like tunnelling between branches, on forces from r²SCAN", "program": "The DFT code, phono3py 4.13 and FourPhonon 1.3, with our own scripts for the force constants", "known_error": "In our test of r²SCAN near 300 K on 44 crystals that are bonded in three dimensions, it lay typically 13% above single crystals' measured values and 50% above polycrystals', and one in ten was off by a factor of 2."}, "notes": ["The crystal is taken as perfectly ordered, and any mixing of its elements on one kind of site, as in a solid solution, would usually lower the conductivity, and greatly if their masses differ widely.", "The conductivity is a mean over directions, for the perfect lattice as it is at 0 K, whether or not that survives to this temperature.", "The force constants were fitted to the forces in 96 randomly displaced supercells, with Born charges found by perturbation theory with r²SCAN.", "The strongest bonds set the cubic forces' share, which says little of a loosely held atom.", "The carriers' medians are weighted by the heat that each mode carries, and that of the free path needn't be the product of the other two. These medians follow whichever modes still carry the heat, so more scattering can raise them.", "Branches are counted from the lowest at each wavevector.", "The phonons' mesh has 1,089 wavevectors, and a listed mode's share of the heat is that of all its equivalent wavevectors together. The modes nearest Γ also stand for the longer waves that the mesh misses, so their shares, and those of the lowest frequencies, depend on the mesh.", "Tunnelling between branches is in the conductivity, and is left out of the shares of the heat and of the medians.", "The grains' walls are taken to scatter every phonon. The values by axis within one grain have the bulk crystal's tunnelling.", "Wavevectors q are in the reciprocal axes of the conventional cell.", "The remaining notes are on the crystal's structure and ground state.", "The gap in r²SCAN is typically 20 to 30% too narrow, by our tests."], "values": {"conductivity_W_per_m_K": 45, "conductivity_by_axis_W_per_m_K": {"a": 50, "b": 50, "c": 33}, "isotopically_pure_conductivity_W_per_m_K": 46, "conductivity_in_100_nm_grains_W_per_m_K": 17, "conductivity_by_axis_within_one_100_nm_grain_W_per_m_K": {"a": 21, "b": 21, "c": 8.0}, "frequency_below_which_heat_is_carried_in_100_nm_grains_cm-1": {"50%": 128, "90%": 326}, "percent_of_heat_by_the_lowest_three_branches_in_100_nm_grains": 76, "lattice_thermal_diffusivity_mm2_per_s": 19, "isochoric_heat_capacity_MJ_per_m3_K": 2.4, "heat_carriers": {"median_free_path_nm": 210, "median_speed_km_per_s": 4.7, "median_lifetime_ps": 41, "percent_of_heat_capacity_that_carries_half_the_heat": 0.83}, "frequency_below_which_heat_is_carried_cm-1": {"50%": 79, "90%": 193}, "percent_of_heat_by_frequency_cm-1": {"0 to 50": 26, "50 to 100": 37, "100 to 150": 20, "150 to 200": 8, "200 to 250": 2, "250 to 300": 2, "300 to 350": 2, "over 350": 3}, "percent_of_heat_by_branch": {"1": 32, "2": 32, "3": 26, "4": 0, "5": 1, "6": 1, "7 to 30": 8}, "modes_that_carry_the_most_heat": [{"branch": 2, "at": "q = (1/11, 0, 1/9)", "equivalent_wavevectors": 12, "frequency_cm-1": 44, "speed_km_per_s": 4.8, "lifetime_ps": 180, "percent_of_heat": 5.7}, {"branch": 3, "at": "q = (1/11, 0, 1/9)", "equivalent_wavevectors": 12, "frequency_cm-1": 72, "speed_km_per_s": 7.8, "lifetime_ps": 64, "percent_of_heat": 5.4}, {"branch": 3, "at": "q = (1/11, 0, 0)", "equivalent_wavevectors": 6, "frequency_cm-1": 64, "speed_km_per_s": 8.7, "lifetime_ps": 76, "percent_of_heat": 4.6}, {"branch": 1, "at": "q = (1/11, 0, 1/9)", "equivalent_wavevectors": 12, "frequency_cm-1": 43, "speed_km_per_s": 5.3, "lifetime_ps": 110, "percent_of_heat": 4.2}, {"branch": 1, "at": "q = (1/11, 0, 0)", "equivalent_wavevectors": 6, "frequency_cm-1": 24, "speed_km_per_s": 3.4, "lifetime_ps": 360, "percent_of_heat": 3.4}, {"branch": 2, "at": "q = (1/11, 0, 0)", "equivalent_wavevectors": 6, "frequency_cm-1": 40, "speed_km_per_s": 5.5, "lifetime_ps": 140, "percent_of_heat": 3.3}, {"branch": 3, "at": "q = (0, 0, 1/9)", "equivalent_wavevectors": 2, "frequency_cm-1": 45, "speed_km_per_s": 7.0, "lifetime_ps": 220, "percent_of_heat": 2.7}, {"branch": 2, "at": "q = (1/11, 0, 2/9)", "equivalent_wavevectors": 12, "frequency_cm-1": 67, "speed_km_per_s": 5.1, "lifetime_ps": 85, "percent_of_heat": 2.4}], "heat_capacity_weighted_anharmonic_linewidth_percent_of_frequency": 0.59, "cubic_forces_at_classical_thermal_displacements_percent_of_harmonic": 13, "four_phonon_percent_of_heat_carrying_phonons_scattering": 2, "tunnelling_percent_of_conductivity": 1}, "structure": {"cell": {"a": 4.822, "c": 5.785}, "sites": [["Al", "2c", "1/3", "2/3", 0], ["Ge", "2e", 0, 0, 0.2916], ["O", "6k", 0.3446, 0, 0.1798]], "relaxed_in": "r²SCAN", "starting_structure": "a calculated one from the Open Quantum Materials Database"}, "ground_state": {"method": "r²SCAN", "program": "dft", "energy_above_hull_meV_per_atom": 19, "magnetic_order": "none"}, "notes_on_the_results": {"notes": ["The conductivity would be 2% higher without four-phonon scattering, and unchanged in the relaxation-time approximation.", "Our own correction for the longest sound waves, which phono3py's mesh samples poorly, gives 14% of the conductivity.", "Tunnelling isn't calculated again for the mean values without four-phonon scattering, with one isotope of each element and in grains, but is held at 0.56 W/(m K).", "By the fitted force constants, the lowest optical mode at Γ is 203 cm⁻¹, moving the atoms mostly perpendicular to c, with 72% of its kinetic energy on Ge and 28% on O; and the lowest mode of the waves that double the cell, at A, is 61 cm⁻¹, moving the atoms mostly perpendicular to c, with 45% of its kinetic energy on Ge, 35% on O and 20% on Al.", "A separate calculation of its harmonic spectrum, by frozen waves, found no imaginary mode at its own wavevectors."]}, "run_times": {"this_property": ["Drawing of randomly displaced supercells: 1 s on 4 vCPUs (AMD EPYC).", "r²SCAN single point, 98 runs: from 10 s (30 atoms, 12 k-points) to 30 s (50 atoms, 2×2×2 k-mesh) on 4 vCPUs (AMD EPYC), summing to 30 min.", "r²SCAN single point, 2 runs (50 atoms, 12 k-points): 10 to 11 s each on 16 vCPUs (AMD EPYC).", "r²SCAN DFPT permittivity and Born charges with their ground state (10 atoms, 81 k-points, further k-points of its own for the field's response): 15 s on 4 vCPUs (Intel Xeon 6975P-C).", "phono3py and FourPhonon, phonon Boltzmann transport with three-phonon scattering and randomly sampled four-phonon processes, after a fit of force constants to given forces (10 atoms, 1,089 three-phonon q-points): 5.5 min on 16 vCPUs (Intel Xeon).", "Together these used 3.5 vCPU-hours."]}}